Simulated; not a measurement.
{"formula": "C12H14ClN5O4", "space_group": "P-1", "property": "effective masses", "method": {"name": "r²SCAN+rVV10 without spin–orbit coupling or phonons, as the bare bands' conductivity masses, averaged over each edge's carriers at 300 K", "program": "The DFT code and BoltzTraP2 26.3.1"}, "notes": ["A carrier's mass is the harmonic mean over directions.", "The distance to the next band is the least at one k-point, among the states within 0.1 eV of the edge.", "A density-of-states mass gives the effective density of states at 300 K, and can lie under the conductivity mass where a band isn't parabolic.", "Values are capped at 50 mₑ. A heavier mass is only rough, and the interpolation's noise can make it far too light.", "Coordinates of k are in the reciprocal axes of the conventional cell.", "The remaining notes are on the crystal's structure and ground state.", "In a crystal of molecules, the gap in r²SCAN+rVV10 was typically 35 to 45% narrower than by G₀W₀ in our tests."], "values": {"electron_mass_mₑ": 14, "electron_masses_by_direction_mₑ": {"at 4° from a": 6.8, "at 20° from b": 22, "at 14° from the normal to the ab plane": 44}, "electron_density_of_states_mass_mₑ": 7.6, "effective_density_of_conduction_states_at_300_K_per_cm3": 5.2e+20, "conduction_bottom_at": "zone-boundary point k = (0.5, 0, 0)", "distance_to_the_next_conduction_band_eV": 0.06, "hole_mass_mₑ": 26, "hole_masses_by_direction_mₑ": {"along a": 9.0, "at 12° from b": "over 50", "normal to the ab plane": "over 50"}, "hole_density_of_states_mass_mₑ": 11, "effective_density_of_valence_states_at_300_K_per_cm3": 8.8e+20, "valence_top_at": "zone-boundary point k = (0, 0, 0.5)", "distance_to_the_next_valence_band_eV": 0.16}, "structure": {"cell": {"a": 5.128, "b": 10.78, "c": 12.704, "alpha": 73.11, "beta": 87.52, "gamma": 77.88}, "sites": [["C", "2i", -0.0121, 0.1479, 0.4143], ["C", "2i", 0.1298, 0.3885, 0.7408], ["C", "2i", 0.2195, 0.0273, 0.2996], ["C", "2i", 0.2371, 0.6398, 0.0297], ["C", "2i", 0.2363, 0.1497, 0.8607], ["C", "2i", 0.3407, 0.3729, 0.4872], ["C", "2i", 0.4044, 0.4729, 0.8027], ["C", "2i", 0.4307, 0.456, 0.1673], ["C", "2i", 0.4434, 0.3397, 0.8675], ["C", "2i", 0.4631, 0.7998, 0.3586], ["C", "2i", 0.4793, 0.9371, 0.284], ["C", "2i", 0.4846, 0.0562, 0.8377], ["H", "2i", -0.025, 0.3709, 0.6951], ["H", "2i", 0.0423, 0.7561, 0.6479], ["H", "2i", 0.0494, 0.7784, 0.8946], ["H", "2i", 0.0237, 0.158, 0.4947], ["H", "2i", 0.0496, 0.3748, 0.0685], ["H", "2i", 0.061, 0.1443, 0.8178], ["H", "2i", 0.1834, 0.8973, 0.5851], ["H", "2i", 0.1771, 0.3882, 0.4301], ["H", "2i", 0.198, 0.1234, 0.9488], ["H", "2i", 0.3057, 0.4474, 0.5315], ["H", "2i", 0.3392, 0.924, 0.1303], ["H", "2i", 0.3563, 0.0315, 0.6863], ["H", "2i", 0.4691, 0.9547, 0.8825], ["H", "2i", 0.471, 0.6261, 0.5559], ["O", "2i", 0.0262, 0.0598, 0.2386], ["O", "2i", 0.228, 0.0625, 0.3912], ["O", "2i", 0.2934, 0.7399, 0.3502], ["O", "2i", 0.3455, 0.2436, 0.5641], ["N", "2i", 0.0507, 0.689, 0.9492], ["N", "2i", 0.2072, 0.5009, 0.7239], ["N", "2i", 0.2564, 0.5093, 0.0859], ["N", "2i", 0.2648, 0.2872, 0.8257], ["N", "2i", 0.3832, 0.7209, 0.05], ["Cl", "2i", 0.4481, 0.2906, 0.2374]], "relaxed_in": "r²SCAN+rVV10", "starting_structure": "a measured one from the Crystallography Open Database"}, "ground_state": {"method": "r²SCAN+rVV10", "program": "dft", "energy_above_hull_meV_per_atom": 235, "magnetic_order": "none"}, "notes_on_the_results": {"notes": ["Holes, whose edge lies at the zone-boundary point k = (0, 0, 0.5): 8.99 mₑ along a, 180 at 12° from b and 3700 normal to the ab plane, with a harmonic mean of 25.6. Their density-of-states mass, with all bands and valleys, is 10.7 mₑ. At the edge's own wavevector, the next band lies 0.31 eV lower. Among the states within 0.1 eV of the edge, that vertical distance falls to about 0.16 eV.", "The remaining notes are on the crystal's structure and ground state.", "Its volume ends 8% smaller than in the measured structure from which it began. The calculation leaves out thermal and zero-point expansion."], "on_the_method": {"known_error": "We have no test on crystals of molecules or on bands as narrow as its electrons' and holes', whose masses depend strongly on the functional, and whose real carriers often hop as small polarons."}}, "run_times": {"this_property": ["r²SCAN+rVV10 single point with band energies, 4 runs (72 atoms, 16 k-points): from 40 s (bands at 93 k-points) to 3.4 min (bands at 320 k-points) on 16 vCPUs (Intel Xeon), summing to 6.1 min.", "BoltzTraP2, band interpolation and Boltzmann transport (72 atoms, 6 bands, 103 irreducible k-points): 5 s on 4 vCPUs (Intel Xeon).", "Together these used 98 vCPU-minutes."]}}